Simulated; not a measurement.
{"formula": "CrFe3", "space_group": "Cmmm", "property": "optical response and colour of a metal", "method": {"name": "r²SCAN", "program": "dft", "known_error": "In our tests on 21 metals, its reflectance near 633 nm missed the measured one by 4 percentage points in the median, but by 19 to 28 in copper, TiN and AuAl₂, and in an earlier test by 38 in VN."}, "notes": ["The spectrum is that of independent particles, without local fields or spin–orbit coupling. The free electrons' damping isn't calculated, but taken as 0.1 eV. The transitions between bands are smeared by 0.1 eV, and their lifetimes, which would smooth peaks and dips, are left out.", "A reflectance is a flat surface's at normal incidence, and the colour is that of its mirror reflection in daylight. They and ε are means over polarisations. The film is free-standing and has that mean ε, and the sunlight is AM1.5G. The sphere is far smaller than the wavelength, and a value for a range is a mean over photon energy. The dip is the lowest clear local minimum from 390 to 750 nm, and its place is only rough.", "These are the figures of the magnetic order that is given, and can change much with that order. The plasma energy and colour can be far off if the moments are false.", "The lowest plasmon is taken as the first energy at which ε₁ rises through zero with an ε₂ under 2, or under 5 if that zero is sharp. The strongest peak of energy loss can lie far higher.", "The remaining notes are on the crystal's structure and ground state.", "r²SCAN puts the magnetic metals Cr, Fe and Co too low in energy beside many of their compounds, so one that has been made can seem unstable, most of all where that element is among its competing phases.", "r²SCAN can give a metal moments that are too large, or that the real one lacks, and can choose the wrong order."], "structure": {"cell": {"a": 2.861, "b": 3.986, "c": 8.071}, "sites": [["Cr", "2a", 0, 0, 0], ["Fe", "2d", 0, 0, 0.5], ["Fe", "4l", 0, 0.5, 0.2496]], "relaxed_in": "r²SCAN", "starting_structure": "a calculated one from the Alexandria database"}, "values": {"unscreened_plasma_energy_of_free_electrons_eV": 5.19, "least_unscreened_plasma_energy_over_polarisations_eV": 4.33, "polarisation_of_plasmon_and_onset": "along b", "lowest_plasmon_eV": 7.36, "interband_onset_eV": null, "reflectance_percent": {"450 nm": 57, "550 nm": 57, "633 nm": 59, "650 nm": 59}, "permittivity_at_633_nm": {"ε1": -1.1, "ε2": 27}, "dip_in_reflectance": {"wavelength_nm": 490, "reflectance_percent": 56}, "interband_ε2": {"0.5 eV": 60, "0.75 eV": 55, "1 eV": 48, "1.25 eV": 36, "1.5 eV": 31, "2 eV": 27, "3 eV": 22, "5 eV": 6.8}, "plasmonic_quality_−ε1/ε2_at_633_nm": 0.04, "colour_CIELAB": {"L*": 80, "a*": 2, "b*": 1, "C*": 2}, "sunlight_absorbed_by_an_opaque_piece_percent": 37, "daylight_through_a_10_nm_film_percent": 18, "width_of_hyperbolic_range_eV": 0.0, "absorption_of_a_small_sphere_in_water_um2_per_um3": {"400 to 700 nm": 11, "700 to 1350 nm": 4.1}, "mean_interband_ε2_from_800_to_2500_nm": 46}, "ground_state": {"method": "r²SCAN", "program": "dft", "energy_above_hull_meV_per_atom": 120, "magnetic_order": "ferrimagnetic"}, "notes_on_the_results": {"notes": ["The free electrons' plasma energy is 5.19 eV (5.6 along a, 5.6 along b and 4.3 along c). The plasmon is given for light polarised along b, where the crystal conducts best. That polarisation's ε₁ first rises through zero at 2.35 eV, but with an ε₂ of 24 that is too damped to count as a plasmon. The lowest zero that is sharp, or has little loss, is the plasmon at 7.36 eV. By axis, the lowest plasmons are: none under 8 eV (a zero at 1.70 eV is too damped) along a, 7.36 eV (a zero at 2.35 eV is too damped) along b and 7.34 eV (a zero at 0.75 eV is too damped) along c.", "Up to 8 eV, the mean ε₂ of the transitions between bands has a local peak of 5.9 at 7.7 eV. For light polarised along b, the ε₂ of the transitions between bands is already over 1 at 0.3 eV, the lowest energy that is looked at, so no onset is given. A clear window, in which it stays under 1 just above the plasmon, is looked for only where the plasmon lies under 5 eV.", "At 633 nm, depending on the polarisation, it reflects 61% along a, 59% along b and 58% along c, a contrast of 3 points.", "The absorption of a small sphere of it in water has no strong, clear peak between 0.5 and 5 eV, but rises to 59 μm² per μm³ by 5 eV. The sphere's plasmon needs ε₁ near −3.5 and a small ε₂.", "From 2.11 eV to 3.08 eV, ε₁ is negative for one polarisation and positive for another, and that is the widest of several such stretches. But to count as hyperbolic it has to be larger in size than ε₂ in both, and no such range is 0.05 eV wide. Within that stretch it comes nearest at 2.42 eV, where ε is −3.5 + 24i along a, 0.33 + 24i along b and 3.3 + 22i along c."]}, "run_times": {"this_property": ["r²SCAN single point with independent-particle optics (4 atoms, 4,608 k-points, 2,304-point k-mesh for the optics, 73 bands, k·p interpolation between the k-points, spin-polarised): 77 s on 16 vCPUs (AMD EPYC)."]}}